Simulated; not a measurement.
{"formula": "GeAsSe", "space_group": "C2/m", "property": "point defect", "of": {"defect": "N on Se's site"}, "method": {"name": "r²SCAN+rVV10 supercell at one k-point, searched from several starting structures in PBEsol, corrected for its size, and set against HSE06's band edges", "program": "VASP 6.6.1, with our DFT code for the band edges and the permittivity, and pydefect 0.10.1 for the correction", "known_error": "Twenty-four acceptors' levels were 0.26 eV from measured ones on average, and mostly too deep; formation energies were 0.5 eV off for Schottky and Frenkel pairs, nearly all in halides, and a like calculation of neutral oxygen vacancies was 0.8 eV off."}, "notes": ["Charges from +1 to −1 were calculated, in a supercell of 48 atoms whose images lie 10.2 Å apart. There, at one mean-value k-point, away from Γ, VASP relaxed six defect structures with PBEsol, and then, with r²SCAN+rVV10, the best at each charge that the defect held. A relaxation stops, often at its first step in the second functional, once it is predicted to gain under 4 meV more in the first or 8 meV in the second, and that gain is counted. One that runs out of steps may have up to 50 meV left. The size correction (after Kumagai and Oba) uses a static permittivity of 8.3 to 14.9 by axis.", "N₂ is taken as no richer than at 1000 K and 1 bar, and all else is at 0 K."], "caution": "Some of these results are doubtful; see the notes after them.", "structure": {"cell": {"a": 11.511, "b": 3.84, "c": 6.773, "beta": 93.78}, "sites": [["Ge", "4i", 0.0514, 0, 0.2916], ["As", "4i", 0.4003, 0, 0.9192], ["Se", "4i", 0.1454, 0, 0.6151]], "relaxed_in": "r²SCAN+rVV10", "starting_structure": "a calculated one from the Alexandria database"}, "values": {"host_band_gap_eV": 1.08, "stable_charges": [0, -1], "transition_levels": [{"charges": "0/-1", "above_valence_band_eV": 0.21, "below_conduction_band_eV": 0.88, "kind": "probably a shallow acceptor"}], "formation_energy_with_fermi_level_at_valence_band_top_eV": {"0": 3.22, "-1": 3.42}, "formation_energy_with_fermi_level_in_mid_gap_eV": 2.88, "growth_for_these_energies": {"favours_the_defect": "most", "chemical_potentials_from_elements_at_0_K_eV": {"N": -1.03, "Se": -0.42}, "in_equilibrium_with": ["the phases into which the crystal would decompose, in its place", "N₂ gas at 1000 K and 1 bar", "solid GeAs₂ from the Materials Project", "solid GeSe from Alexandria"]}, "unpaired_electrons": {"0": 1, "-1": 0}}, "ground_state": {"method": "r²SCAN+rVV10", "program": "our DFT code", "energy_above_hull_meV_per_atom": 59, "magnetic_order": "none"}, "notes_on_the_results": {"notes": ["Aligned by the mean electrostatic potential, HSE06's valence-band top lies 0.22 eV below r²SCAN+rVV10's, and its conduction-band bottom 0.20 eV above r²SCAN+rVV10's, whose gap is 0.66 eV with the supercell's settings. Unless it is said below, a deep level stays put while those edges move, so its depth changes by that edge's shift.", "At a charge of 0 the hole has a wide orbital made of the band's own states, so that hole's energy is counted from the valence-band top, and moves with it from r²SCAN to HSE06.", "At a charge of −1, it has 2 Ge at 1.82 Å, where Se had 2 Ge at 2.38 Å, and lies 0.5 Å off the site. At a charge of 0, with one unpaired electron and 36% of the atoms' spin on one N, it has 2 Ge at 1.85 Å, where Se had 2 Ge at 2.38 Å, and lies 0.5 Å off the site.", "These energies put the crystal 36 meV per atom above its competing phases of other formulas, so it is taken as level with them, which narrows the chemical potentials' range or fixes them.", "The following capture's numbers are only for information, and aren't settled, since a carrier has a wide orbital, which so small a cell confines. At a charge of 0 the defect can capture an electron from the conduction-band bottom, which frees 0.88 eV. The atoms then move, by 1.4 amu^½ Å in mass-weighted distance, and give 0.06 eV to phonons, so the emission peaks at 0.82 eV. Of that relaxation, 0.02 eV is the correction for the cell's size, mostly for the ions' polarisation beyond it. The motion and its forces are only those within the cell. They relax too little within the cell for the phonons' energy to be told from noise, but by a classical estimate the band is 0.13 eV wide at half its height at 300 K. As it came, that energy is 42 meV, for a Huang–Rhys factor of 1.4, which is only for information. The two states' parabolas cross 2.9 eV up, which is the classical barrier to capture without light. Any error in HSE06's gap passes into these energies.", "The level (0/−1) is probably shallow, since nearly all of its depth is the correction for the cell's size. Only the nearest neighbours are listed, so longer bonds may be left out.", "The remaining notes are on the crystal's structure and ground state.", "The crystal lies 59 meV per atom above another structure of this formula, a measured one (COD 1524563) in space group Pnna.", "At its size, the gap in r²SCAN+rVV10 is typically 20 to 40% too narrow, by our tests, and can be under half the real one."]}, "run_times": {"this_property": ["Our DFT code, r²SCAN single point, 2 runs (6 atoms): 5 s (60 k-points) and 12 s (288 k-points) on 4 vCPUs (AMD EPYC).", "Our DFT code, r²SCAN single point with band energies (6 atoms, 162 k-points, bands at 235 k-points): 8 s on 16 vCPUs (AMD EPYC).", "Our DFT code, r²SCAN single point with band energies, 3 runs (6 atoms): from 8 s (162 k-points, bands at 15 k-points) to 12 s (162 k-points, bands at 50 k-points) on 4 vCPUs (AMD EPYC), summing to 30 s.", "Our DFT code, HSE06 single point with band energies (6 atoms, 108 k-points, bands at 6 k-points): 99 s on 16 vCPUs (AMD EPYC).", "Our DFT code, r²SCAN DFPT Γ-point phonons, permittivity and Born charges with their ground state (6 atoms, 288 k-points, further k-points of its own for the field's response): 87 s on 16 vCPUs (AMD EPYC).", "pydefect, finite-size charge corrections, 7 runs: 2 to 3 s each on 4 vCPUs (AMD EPYC), summing to 20 s.", "Its runs, timed or not, include those on the perfect crystal, and any on an element, but not those behind its hull of competing phases."]}}